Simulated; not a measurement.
{"formula": "LaF3", "space_group": "Pnma", "property": "band gap", "method": {"name": "HSE06, without phonons or spin–orbit coupling, but for the values that name the coupling", "program": "dft"}, "notes": ["The change that spin–orbit coupling makes to the gap is from HSE06 made self-consistent with it."], "caution": "The crystal's structure or ground state is in some doubt; see the notes after the results.", "values": {"band_gap_eV": 9.74, "gap_type": "direct", "valence_top_at": "Γ", "conduction_bottom_at": "Γ", "least_direct_gap_eV": 9.74, "band_gap_with_spin_orbit_eV": 9.68, "least_direct_gap_with_spin_orbit_eV": 9.68}, "measured": ["Measured on LaF3 (P-3c1): band gap 11.2 eV (at an unstated temperature).", "Measured on LaF3 (P-3c1): band gap 9.7 eV.", "Measured on LaF3 (P-3c1): band gap 10.0 eV (approximate value)."], "structure": {"cell": {"a": 6.995, "b": 7.32, "c": 4.468}, "sites": [["La", "4c", 0.1372, 0.25, 0.0576], ["F", "4c", 0.4847, 0.25, 0.9366], ["F", "8d", 0.1648, 0.5694, 0.9091]], "relaxed_in": "r²SCAN", "starting_structure": "a guess, made by putting other elements into another crystal's structure, and relaxing or resizing it with learned potentials"}, "ground_state": {"method": "r²SCAN", "program": "dft", "energy_above_hull_meV_per_atom": 12, "band_gap_eV": 7.21, "magnetic_order": "none"}, "notes_on_the_results": {"notes": ["The remaining notes are on the crystal's structure and ground state.", "The crystal lies 12 meV per atom above another structure of this formula, a measured one (COD 9017319) in space group P-3c1."], "on_the_method": {"known_error": "In our tests on 19 halides to which it gave over 6 eV, HSE06 was 2 eV narrower than the measured gap on average."}}, "run_times": {"this_property": ["HSE06 single point with band energies (16 atoms, 45 k-points, bands at 11 k-points): 22 s on 16 vCPUs (AMD EPYC).", "r²SCAN+SOC single point with band energies (16 atoms, 24 k-points, with a search for the band edges over many further k-points): 14 s on 16 vCPUs (AMD EPYC).", "HSE06+SOC single point with band energies (16 atoms, 45 k-points, bands at 1 k-point): 65 s on 32 vCPUs (AMD EPYC).", "Together these used 44 vCPU-minutes."]}}